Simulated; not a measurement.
{"formula": "SrPt4B", "space_group": "P6/mmm", "property": "optical response and colour of a metal", "method": {"name": "r²SCAN", "program": "dft", "known_error": "In our tests on 21 metals, its reflectance near 633 nm missed the measured one by 4 percentage points in the median, but by 19 to 28 in copper, TiN and AuAl₂, and in an earlier test by 38 in VN."}, "notes": ["The spectrum is that of independent particles, without local fields or spin–orbit coupling. The free electrons' damping isn't calculated, but taken as 0.1 eV. The transitions between bands are smeared by 0.1 eV, and their lifetimes, which would smooth peaks and dips, are left out.", "A reflectance is a flat surface's at normal incidence, and the colour is that of its mirror reflection in daylight. They and ε are means over polarisations. The film is free-standing and has that mean ε, and the sunlight is AM1.5G. The sphere is far smaller than the wavelength, and a value for a range is a mean over photon energy.", "The lowest plasmon is taken as the first energy at which ε₁ rises through zero with an ε₂ under 2, or under 5 if that zero is sharp. The strongest peak of energy loss can lie far higher. Over 8 eV ε₁ often grazes zero, so the plasmon can be many eV wide, and another zero could have counted. Its energy hasn't been tested against measurement."], "values": {"unscreened_plasma_energy_of_free_electrons_eV": 4.1, "least_unscreened_plasma_energy_over_polarisations_eV": 3.48, "polarisation_of_plasmon_and_onset": "along c", "lowest_plasmon_eV": 22.28, "interband_onset_eV": null, "reflectance_percent": {"450 nm": 49, "550 nm": 57, "633 nm": 57, "650 nm": 56}, "permittivity_at_633_nm": {"ε1": -2.0, "ε2": 21}, "interband_ε2": {"0.5 eV": 45, "0.75 eV": 38, "1 eV": 32, "1.25 eV": 37, "1.5 eV": 28, "2 eV": 21, "3 eV": 13, "5 eV": 5.3}, "plasmonic_quality_−ε1/ε2_at_633_nm": 0.09, "colour_CIELAB": {"L*": 80, "a*": -1, "b*": 7, "C*": 7}, "sunlight_absorbed_by_an_opaque_piece_percent": 41, "daylight_through_a_10_nm_film_percent": 25, "width_of_hyperbolic_range_eV": 0.0, "absorption_of_a_small_sphere_in_water_um2_per_um3": {"400 to 700 nm": 17, "700 to 1350 nm": 4.8}, "mean_interband_ε2_from_800_to_2500_nm": 35}, "structure": {"cell": {"a": 5.544, "c": 7.534}, "sites": [["Sr", "1a", 0, 0, 0], ["Sr", "1b", 0, 0, 0.5], ["Pt", "2c", "1/3", "2/3", 0], ["Pt", "6i", 0.5, 0, 0.3018], ["B", "2d", "1/3", "2/3", 0.5]], "relaxed_in": "r²SCAN", "starting_structure": "a calculated one, made by putting other elements into a structure from the Materials Project or the Crystallography Open Database and relaxing it with the learned potential PET-OMat"}, "ground_state": {"method": "r²SCAN", "program": "dft", "energy_above_hull_meV_per_atom": 0, "magnetic_order": "none"}, "notes_on_the_results": {"notes": ["The free electrons' plasma energy is 4.10 eV (3.5 across c and 5.1 along c). The plasmon is given for light polarised along c, where the crystal conducts best. That polarisation's ε₁ first rises through zero at 5.65 eV, but with an ε₂ of 3.8 that is too damped to count as a plasmon. With such a loss a zero counts only if its width is under a fifth of its energy, and this one's width is 2.57 eV. The lowest zero that is sharp, or has little loss, is the plasmon at 22.28 eV.", "For light polarised along c, the ε₂ of the transitions between bands is already over 1 at 0.3 eV, the lowest energy that is looked at, so no onset is given. A clear window, in which it stays under 1 just above the plasmon, is looked for only where the plasmon lies under 5 eV.", "At 633 nm, by axis, ε is 0.75 + 20i across c and −7.5 + 23i along c. Depending on the polarisation, it reflects 53% across c and 63% along c, a contrast of 9 points by the unrounded values.", "The absorption of a small sphere of it in water has no strong, clear peak between 0.5 and 5 eV, but rises to 83 μm² per μm³ by 5 eV. The sphere's plasmon needs ε₁ near −3.5 and a small ε₂.", "From 0.56 eV to 1.35 eV, ε₁ is negative for one polarisation and positive for another, and that is the widest of several such stretches. But to count as hyperbolic it has to be larger in size than ε₂ in both, and no such range is 0.05 eV wide. Within that stretch it comes nearest at 0.76 eV, where ε is 8.5 + 40i across c and −32 + 47i along c."]}, "run_times": {"this_property": ["r²SCAN single point with independent-particle optics (12 atoms, 384 k-points, 197 bands, k·p interpolation between the k-points): 2.6 min on 4 vCPUs (AMD EPYC)."]}}